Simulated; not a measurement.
{"formula": "La3HfSb5", "space_group": "P6_3/mcm", "property": "core-level shift in X-ray photoemission", "of": {"line": "Sb 3d", "reference": "antimony, in space group 166"}, "method": {"name": "r²SCAN without spin–orbit coupling, with a core electron lifted to the Fermi level on one atom in a supercell of 36 atoms, and the valence electrons relaxed (ΔSCF). Our own script subtracts the reference crystal's result", "program": "VASP 6.6.1", "known_error": "In our tests on 43 lines of metals it missed the measured shifts by 0.3 eV on average, and Pd's and Pt's in intermetallics were about 0.6 too high."}, "notes": ["The sites of Sb are numbered as the structure lists them, and a value without a site is the mean over its atoms.", "A positive shift is a higher binding energy than the reference's. The initial-state part is from the level's depth in the ground state, and the screening part is positive where the hole is screened less well than in the reference. Satellites, vibrations and surfaces are left out.", "The level's depth is from the crystal's own cell, and the screening part from two runs of the supercell with the same settings, with the hole and without. There the hole's atom is a species of its own, and the others may have softer PAW files.", "The reference was calculated at its measured structure."], "values": {"binding_energy_from_the_fermi_level_eV": 527.21, "binding_energy_shift_eV": -0.99, "initial_state_part_eV": -1.09, "screening_part_eV": 0.1, "binding_energy_from_the_fermi_level_by_site_eV": {"Sb1": 527.28, "Sb2": 527.17}, "binding_energy_shift_by_site_eV": {"Sb1": -0.92, "Sb2": -1.03}, "initial_state_part_by_site_eV": {"Sb1": -1.04, "Sb2": -1.12}, "screening_part_by_site_eV": {"Sb1": 0.12, "Sb2": 0.09}, "counted_from": "the Fermi level", "reference_counted_from": "the Fermi level"}, "structure": {"cell": {"a": 9.622, "c": 6.354}, "sites": [["La", "6g", 0.3825, 0, 0.25], ["Hf", "2b", 0, 0, 0], ["Sb", "4d", "1/3", "2/3", 0], ["Sb", "6g", 0.7437, 0, 0.25]], "relaxed_in": "r²SCAN+rVV10", "starting_structure": "a calculated one from the Materials Project"}, "ground_state": {"method": "r²SCAN+rVV10", "program": "our DFT code", "energy_above_hull_meV_per_atom": 0, "magnetic_order": "none"}, "run_times": {"this_property": ["VASP, r²SCAN ground state with its core levels, 2 runs: 48 s (2 atoms, 3,584 k-points) and 18 min (18 atoms, 200 k-points) on 16 vCPUs (AMD EPYC).", "VASP, r²SCAN ΔSCF core-level binding energy from a ground state and a core-hole run, 3 runs: from 2.2 min (32 atoms, 3×3×3 k-mesh) to 19 min (36 atoms, 48 k-points) on 16 vCPUs (AMD EPYC), summing to 39 min.", "Together these used 15 vCPU-hours.", "Its runs, timed or not, include those on its reference."]}}